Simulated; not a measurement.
{"formula": "Ti6GaC4", "space_group": "Cmcm", "property": "orbital make-up of the electronic states", "method": {"name": "r²SCAN, with Löwdin's projections of the states", "program": "our DFT code", "known_error": "In our tests on 61 crystals, our DFT code and VASP agreed within 0.05 eV on a centre and 1 point on a share nine times in ten, but another choice of orbitals often changes a share by 10 to 60% of itself, and typically moves a centre by 0.1 eV, or by 0.3 for an early metal's d and 0.7 for a metal's p."}, "notes": ["Our DFT code projects the states on free atoms' orbitals, made orthogonal by Löwdin's method, and our own script averages over energy, so counts and shares are approximate.", "A shell's centre is the mean energy of the middle 80% of its filled states, over all its element's atoms, and its marks are the means around their 10% and 90% points. Its count includes its share of the bonds, so a formally empty shell has one too.", "Energies are from the Fermi level, and states are counted down to −17 eV. A shell may have gaps between its marks, so its centre is a mean and needn't be a level. Weight in a distant band can pull a mark far out, and the centre too.", "Densities of states are of both spins, and are converged to about 5%, except beside narrow peaks and in dips. Those at the Fermi level are averaged over about 0.1 eV, so beside a steep edge they take in its tail.", "The rest of the states lies in shells that aren't named, such as most elements' outer s, or in no orbital, as between the atoms. Most metals' empty p shells aren't projected on, so their neighbours' counts and shares take in part of that weight."], "structure": {"cell": {"a": 3.119, "b": 10.347, "c": 16.3}, "sites": [["Ti", "4a", 0, 0, 0], ["Ti", "4c", 0, 0.1413, 0.25], ["Ti", "8f", 0, 0.274, 0.5774], ["Ti", "8f", 0, 0.465, 0.1479], ["Ga", "4c", 0, 0.8398, 0.25], ["C", "8f", 0, 0.091, 0.1217], ["C", "8f", 0, 0.3613, 0.0402]], "relaxed_in": "r²SCAN", "starting_structure": "a calculated one from the Alexandria database"}, "values": {"filled_shells": {"Ti 3d": {"electrons_per_atom": 2.8, "centre_eV": -2.49, "lower_mark_eV": null, "upper_mark_eV": -0.5}, "Ga 4s": {"electrons_per_atom": 1.2, "centre_eV": -6.68, "lower_mark_eV": -7.8, "upper_mark_eV": -3.5}, "Ga 4p": {"electrons_per_atom": 2.6, "centre_eV": -2.18, "lower_mark_eV": -5.4, "upper_mark_eV": -0.9}, "C 2p": {"electrons_per_atom": 3.4, "centre_eV": -3.18, "lower_mark_eV": -4.7, "upper_mark_eV": -1.8}}, "states_at_the_fermi_level_per_eV_per_atom": 0.41, "mean_states_per_eV_per_atom_in_ranges_from_the_fermi_level": {"−1.5 to 0 eV": 0.46, "−0.3 to 0 eV": 0.36, "0 to 0.3 eV": 0.34, "0 to 1.5 eV": 0.41}, "shares_at_the_fermi_level_percent": {"Ti 3d": 85, "C 2p": 7, "Ga 4p": 4, "the rest": 4}, "states_at_the_fermi_level_per_eV_per_atom_of_its_element": {"Ti 3d": 0.64, "Ga 4s": 0.009, "Ga 4p": 0.17, "C 2p": 0.078}}, "ground_state": {"method": "r²SCAN", "program": "our DFT code", "energy_above_hull_meV_per_atom": 16, "magnetic_order": "none"}, "notes_on_the_results": {"notes": ["Part of Ti 3d lies far down, among the s bands, which pull its lower mark down to −7.0 eV, so that isn't given as a value.", "Within 1.5 eV of the Fermi level the density of states, per eV and atom and averaged over about 0.1 eV, is highest (0.76) at −1.25 eV. It stays above half of that from −1.68 to −1.02 eV. Within 1.5 eV of the Fermi level it is lowest (0.26) at +0.45 eV."]}, "run_times": {"this_property": ["Our DFT code, r²SCAN single point with density of states (22 atoms, 432 k-points, 1,936-point k-mesh for the density of states): 73 s on 16 vCPUs (AMD EPYC)."]}}